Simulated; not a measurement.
{"formula": "Mg2PN3", "space_group": "Cmc2_1", "property": "point defect", "of": {"defect": "Al on Mg's site"}, "method": {"name": "r²SCAN supercell at one k-point, searched from several starting structures in PBEsol, corrected for its size, and set against HSE06's band edges", "program": "VASP 6.6.1, with our DFT code for the band edges and the permittivity, and pydefect 0.10.1 for the correction", "known_error": "Twenty donors' levels were 0.15 eV from measured ones on average, but the seven deeper than 0.1 eV were 0.4 off and the worst 1.4; formation energies were 0.5 eV off for Schottky and Frenkel pairs, nearly all in halides, and a like calculation of neutral oxygen vacancies was 0.8 eV off."}, "notes": ["Charges from +1 to −3 were calculated, in a supercell of 72 atoms whose images lie 9.7 Å apart. There, at one mean-value k-point, away from Γ, VASP relaxed 18 defect structures with PBEsol, and then, with r²SCAN, the best at each charge that the defect held. A relaxation stops, often at its first step in the second functional, once it is predicted to gain under 4 meV more in the first or 8 meV in the second, and that gain is counted. One that runs out of steps may have up to 50 meV left. The size correction (after Kumagai and Oba) uses a static permittivity of 7.4 to 12.8 by axis.", "This Al has its usual valence at a charge of +1, so at −3 the last electrons may be trapped on the host's atoms beside it. Only the nearest neighbours are listed, so longer bonds may be left out. HSE06 often makes so wide a gap too narrow, by a few tenths of an eV or, in the widest, by over 2 eV, so levels may lie further from one edge or both than is given, and one just inside the true gap may be missed. The edges' error also passes into the formation energies of charged states, and of those with a shallow or localised carrier.", "The remaining notes are on the crystal's structure and ground state.", "The gap in r²SCAN is typically 20 to 30% too narrow, by our tests."], "caution": "Some of these results are doubtful; see the notes after them.", "structure": {"cell": {"a": 9.723, "b": 5.653, "c": 4.708}, "sites": [["Mg", "8b", 0.1633, 0.1662, 0], ["P", "4a", 0, 0.338, 0.478], ["N", "4a", 0, 0.3901, 0.1236], ["N", "8b", 0.1405, 0.1968, 0.5498]], "relaxed_in": "r²SCAN", "starting_structure": "a calculated one from the Materials Project"}, "values": {"host_band_gap_eV": 5.06, "stable_charges": [1, 0], "further_charges_may_be_stable": true, "transition_levels": [{"charges": "+1/0", "above_valence_band_eV": null, "below_conduction_band_eV": null}], "formation_energy_with_fermi_level_at_valence_band_top_eV": {"+1": -1.67, "0": null}, "formation_energy_with_fermi_level_in_mid_gap_eV": 0.86, "growth_for_these_energies": {"favours_the_defect": "most", "chemical_potentials_from_elements_at_0_K_eV": {"Al": -2.23, "Mg": -1.81}, "in_equilibrium_with": ["N₂ gas at 1000 K and 1 bar", "solid AlN from the Materials Project", "solid MgP₄ from the Materials Project"]}, "unpaired_electrons": {"+1": 0, "0": 1}}, "ground_state": {"method": "r²SCAN", "program": "our DFT code", "energy_above_hull_meV_per_atom": 0, "magnetic_order": "none"}, "notes_on_the_results": {"notes": ["Aligned by the mean electrostatic potential, HSE06's valence-band top lies 0.64 eV below r²SCAN's, and its conduction-band bottom 0.12 eV above r²SCAN's, whose gap is 4.30 eV with the supercell's settings. Unless it is said below, a deep level stays put while those edges move, so its depth changes by that edge's shift.", "The charges' crossing (+1/−3) lies 4.85 eV above the valence-band top.", "At a charge of +1, it has 4 N at 1.92 to 1.97 Å, where Mg had 4 N at 2.07 to 2.14 Å. At a charge of −3, it has 4 N at 1.87 to 1.97 Å, where Mg had 4 N at 2.07 to 2.14 Å, and 2 P atoms have moved 0.7 to 0.8 Å off their sites. At a charge of 0 the defect has the localised electron. 37% of its orbital is on one P, with 46% in all on three N nearby. The P's 4 bonds to N, of 1.61 to 1.73 Å, lengthen by between 0.04 and 0.47 Å.", "At a charge of −1 it or the atoms near it can rearrange, but the best such structure that was found misses being stable by 0.58 eV where it comes nearest: it has 3 N at 1.97 to 2.14 Å, where Mg had 4 N at 2.07 to 2.14 Å, and one N atom has moved 1.1 Å away from the defect's site.", "The following capture's numbers are only for information, and aren't settled, since the energy of one of its two charges isn't. At a charge of 0 the defect can capture a hole from the valence-band top, which frees 4.24 eV. The atoms then move, by 2.7 amu^½ Å in mass-weighted distance, and give 2.19 eV to phonons, so the emission peaks at 2.05 eV. Of that relaxation, 0.29 eV is the correction for the cell's size, mostly for the ions' polarisation beyond it. The motion and its forces are only those within the cell. By the forces that set off that motion, the phonons' mean energy is 63 meV, and so the Huang–Rhys factor is 35. That makes the band 0.87 eV wide at half its height in the cold, and 0.95 eV at 300 K. The two states' parabolas cross 0.48 eV up, which is the classical barrier to capture without light. Any error in HSE06's gap passes into these energies.", "At a charge of 0 the electron is loosely trapped. In our tests such ones came out up to 1.1 eV deeper than in HSE06, so that charge's energy and levels aren't settled. Whether a charge more negative than 0 is stable isn't known, since that turns on an energy that this method can't give.", "These numbers aren't settled, and are only for information. With the Fermi level at the valence-band top, the formation energy came out at 2.57 eV at a charge of 0, 8.21 eV at −1, 12.88 eV at −2 and 17.73 eV at −3. A localised carrier's energy is from an orbital of the distorted cell without it, and moves with its band edge from r²SCAN to HSE06. Counted from the valence-band top, the runs put the level (+1/0) at 4.24 eV and the level (0/−3) at 5.05 eV.", "N₂ is taken as no richer than at 1000 K and 1 bar, and all else is at 0 K. With the Fermi level less than 1.67 eV above the valence-band top its energy is below zero, so it would form until it had pushed the Fermi level back."]}, "run_times": {"this_property": ["Our DFT code, r²SCAN single point (12 atoms, 72 k-points): 4 s on 4 vCPUs (AMD EPYC).", "Our DFT code, HSE06 single point with band energies (12 atoms, 48 k-points, bands at 5 k-points): 20 s on 16 vCPUs (AMD EPYC).", "Our DFT code, r²SCAN single point with band energies (12 atoms, 126 k-points, bands at 4 k-points): 8 s on 4 vCPUs (AMD EPYC).", "Our DFT code, r²SCAN DFPT Γ-point phonons, permittivity and Born charges with their ground state (12 atoms, 72 k-points, further k-points of its own for the field's response): 19 s on 16 vCPUs (Intel Xeon).", "pydefect, finite-size charge corrections, 27 runs: 2 to 3 s each on 4 vCPUs, summing to 58 s.", "Its runs, timed or not, include those on the perfect crystal, and any on an element, but not those behind its hull of competing phases."]}}